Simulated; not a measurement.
{"subject": "Diffusion of Ag in place of Si, with one Si vacancy, along the (114)[1-10] symmetric tilt boundary of WSi2 (C11b)", "series": ["Vacancies, alone or with a guest, diffusing along the (114)[1-10] symmetric tilt boundary of WSi2 (C11b), in which the moving element changes", "Diffusion of Ag in place of Si, with one Si vacancy, along grain boundaries of WSi2 (C11b), in which the boundary changes"], "method": "Plane-wave PAW r²SCAN, at a cutoff of 420 eV, with no spin–orbit coupling, zero-point energy, tunnelling or entropy. The periodic cell has 144 sites and one defect, 9.1 Å from its images. Its size is fixed, as are the atoms at its second boundary, 12.0 Å away. The perfect crystal's cell has 81 sites, and meshes that are about as dense. The perfect crystal's lowest form was also relaxed in r²SCAN in a cell of 432 sites. That changes its lowest energy by -0.65 eV in r²SCAN, -0.59 eV in PBEsol and -0.59 eV in RPBE, and the segregation energies count from there. The perfect crystal's barriers are still the smaller cell's. A learned potential proposed the defect's forms and the hops between them, some of several atoms at once, within about 4.5 Å of the boundary. An optimiser of ours then relaxed on r²SCAN's forces the forms that might be lowest, and the forms and saddles of the lowest routes, aiming at 0.03 eV/Å, on 4 k-points and with a Gaussian smearing of 0.25 eV. Those runs had no spin. It passed by those of the host's hops that the potential, corrected by the case's DFT results, put about 0.3 eV or more under their route's top. Hops in which atoms pass from site to site in a ring round the cell, or that take an antisite about half its width from the rest of the defect, were left out. Each relaxed hop was traced from end to end, in steps that move no atom by more than about 1 Å, so a short one may have no points but its ends and its top. No frequencies were calculated. Each energy is a single point on 29 k-points, with a search for lower electronic states, extrapolated from a smearing of 0.15 eV. There the program solves a few k-points and interpolates to the rest, and the search's trials take a coarser mesh. The other methods are such single points on r²SCAN's deciding structures, on 29 k-points, scaled to their own volume of WSi2: PBEsol (330 eV, lengths × 0.9988) and RPBE (330 eV, lengths × 1.011). Lengths, charges and moments are r²SCAN's. A route is a chain of hops that carries Ag on without end, at least partly along the named direction, and its migration barrier is its highest point over that defect's lowest form. A guest and its vacancy or extra atom travel together, within about half the cell's width, so routes on which they part are left out. Of the host's atoms only Si was sent from site to site, so forms and routes with antisites weren't sought, though any that turned up count. They could raise or lower the barrier. Each migration barrier counts from the lowest state in its own cell, so where the boundary binds the mover it can have a higher one than the crystal and still carry more.", "known_errors": "In random cases without a gap, a second search, twice as hard and on another potential, changed the easiest direction's value by 0.03 eV on average (2% of the mean value), and by over 0.1 eV in 4 of 32, and the other direction's by 0.02 eV on average (1% of the mean value), and by over 0.1 eV in 3 of 32. In tests, mostly of metals' grain boundaries, a new search in a cell of about twice the area changed the easiest direction's value by 0.15 eV on average (8% of the mean value), and by over 0.1 eV in 7 of 12, and the other direction's by 0.13 eV on average (6% of the mean value), and by over 0.1 eV in 3 of 11. One ordered boundary or interface at 0 K isn't a real one, which is more disordered and has many routes. In MoSi2 and WSi2 a defect's energy can converge slowly with the cell's size. So a weak binding's sign may differ at a lower coverage. ", "lab_check": "Too few measurements could be compared to pass or fail our migration barriers in conducting compounds. The mean error of r²SCAN was 1.56 eV for 3 loosely measured activation energies of guests in films of TiN (205% of their size, with all of ours too high). Such measurements disagree widely, and a film may have open gaps between its grains.", "clean_boundary": {"method": "r²SCAN", "crystal": "C11b", "disorientation_deg": 81.48, "energy_J_m2": 2.038, "excess_volume_A": 0.17, "work_of_separation_J_m2": 3.56, "roomiest_hole_radius_A": 2.04, "roomiest_hole_radius_in_the_bulk_A": 1.74, "repeat_in_coincidence_cells": 1, "found_by": "A search of 1,028 trials on interatomic potentials, ranked by the learned PET-MAD, varied the grains' slide, the boundary's number of atoms and its repeat, at the crystal's composition. r²SCAN relaxed the lowest candidates, and this is the lowest of those that ended soundly, or the simplest that ties with it. Another form lies within 3% of its energy."}, "in_the_perfect_crystal": [{"defect": "Ag in place of Si, with one Si vacancy", "searched": {"PET-MAD": {"starts": 42, "forms": 13, "paths": 26}, "r²SCAN": {"forms": 3, "paths": 2, "further_tops_looked_at": 1}}, "forms": [{"form": "A", "Ag": {"neighbours_A": {"Si": [2.53, 2.53, 2.66, 2.69, 2.99, 2.99], "W": [2.66, 2.67, 2.77, 2.77, 2.89]}, "next_atom_beyond_those_A": 3.31, "Voronoi_volume_A3": 15.6, "from_the_nearest_Si_site_A": 0.22, "Bader_charge_e": -0.32}, "emptiest_Si_site_before_it_was_emptied": {"neighbours_A": {"Si": [2.58, 2.63, 2.63, 2.63, 2.63, 3.21, 3.21, 3.21, 3.21], "W": [2.61, 2.61, 2.61, 2.61, 2.61]}, "next_atom_beyond_those_A": 4.12, "Voronoi_volume_A3": 13.4}, "nearest_atom_to_that_site_now_A": 2.41, "Ag_to_that_A": 2.41, "over_the_lowest_form_eV": {"r²SCAN": 0.0}}, {"form": "B", "Ag": {"neighbours_A": {"Si": [2.54, 2.55, 2.56, 2.63, 2.63], "W": [2.7, 2.71, 2.71, 2.77, 2.77]}, "next_atom_beyond_those_A": 3.18, "Voronoi_volume_A3": 14.1, "from_the_nearest_Si_site_A": 0.09, "Bader_charge_e": -0.46}, "emptiest_Si_site_before_it_was_emptied": {"neighbours_A": {"Si": [2.58, 2.63, 2.63, 2.63, 2.63, 3.21, 3.21, 3.21, 3.21], "W": [2.61, 2.61, 2.61, 2.61, 2.61]}, "next_atom_beyond_those_A": 4.12, "Voronoi_volume_A3": 13.4}, "nearest_atom_to_that_site_now_A": 2.44, "Ag_to_that_A": 3.13, "over_the_lowest_form_eV": {"r²SCAN": 0.5}}], "main_hops": [{"hop": 1, "between_forms": ["A", "A"], "atoms_that_move_A": [["Ag", 2.2]], "Ag_at_the_top": {"neighbours_A": {"W": [2.53, 2.53], "Si": [2.6, 2.6, 2.6, 2.6]}, "next_atom_beyond_those_A": 3.2, "Voronoi_volume_A3": 17.1, "Bader_charge_e": -0.21}, "top_over_its_two_ends_eV": {"r²SCAN": [0.3, 0.3]}, "top_over_the_lowest_form_eV": {"r²SCAN": 0.3}}, {"hop": 2, "between_forms": ["A", "B"], "atoms_that_move_A": [["Si", 2.39]], "Si_at_the_top": {"neighbours_A": {"W": [2.37, 2.42], "Ag": [2.53], "Si": [2.53, 2.63, 2.7]}, "next_atom_beyond_those_A": 3.01, "Voronoi_volume_A3": 16.5, "Bader_charge_e": 0.14}, "top_over_its_two_ends_eV": {"r²SCAN": [0.82, 0.32]}, "top_over_the_lowest_form_eV": {"r²SCAN": 0.82}}], "lowest_route_in_any_direction": {"hops_in_a_repeat": 10, "repeat_A": 4.54, "highest_hop": 2}}], "at_the_boundary": [{"defect": "Ag in place of Si, with one Si vacancy", "searched": {"PET-MAD": {"starts": 292, "forms": 295, "paths": 568}, "r²SCAN": {"forms": 35, "paths": 27, "further_tops_looked_at": 19}}, "forms": [{"form": "A", "Ag": {"height_A": 0.54, "neighbours_A": {"Si": [2.68, 2.72, 3.06, 3.1, 3.11, 3.13, 3.28, 3.32], "W": [2.72, 2.8, 2.81, 3.16, 3.16, 3.18, 3.18]}, "next_atom_beyond_those_A": 3.51, "Voronoi_volume_A3": 17.7, "from_the_nearest_Si_site_A": 0.79, "Bader_charge_e": -0.12}, "emptiest_Si_site_before_it_was_emptied": {"height_A": 0.21, "neighbours_A": {"Si": [2.33, 2.33, 2.53, 2.56, 2.79, 3.0], "W": [2.45, 2.55, 2.67, 2.94]}, "next_atom_beyond_those_A": 3.39, "Voronoi_volume_A3": 13.5}, "nearest_atom_to_that_site_now_A": 1.63, "Ag_to_that_A": 1.63, "host_atoms_well_off_their_sites": 2, "over_the_lowest_form_eV": {"r²SCAN": 0.0}}, {"form": "B", "Ag": {"height_A": 0.55, "neighbours_A": {"Si": [2.7, 2.81, 3.01, 3.07, 3.11, 3.14, 3.38, 3.41], "W": [2.79, 2.8, 2.82, 3.02, 3.14, 3.19, 3.22]}, "next_atom_beyond_those_A": 3.58, "Voronoi_volume_A3": 18.2, "from_the_nearest_Si_site_A": 0.82, "Bader_charge_e": -0.13}, "emptiest_Si_site_before_it_was_emptied": {"height_A": 0.21, "neighbours_A": {"Si": [2.33, 2.33, 2.53, 2.56, 2.79, 3.0], "W": [2.45, 2.55, 2.67, 2.94]}, "next_atom_beyond_those_A": 3.39, "Voronoi_volume_A3": 13.5}, "nearest_atom_to_that_site_now_A": 1.58, "Ag_to_that_A": 1.58, "over_the_lowest_form_eV": {"r²SCAN": 0.06}}, {"form": "C", "Ag": {"height_A": 1.23, "neighbours_A": {"Si": [2.42, 2.56, 2.63, 2.81], "W": [2.64, 2.68, 2.75, 2.87, 2.98]}, "next_atom_beyond_those_A": 3.31, "Voronoi_volume_A3": 16.3, "from_the_nearest_Si_site_A": 0.42, "Bader_charge_e": -0.43}, "emptiest_Si_site_before_it_was_emptied": {"height_A": 0.21, "neighbours_A": {"Si": [2.33, 2.33, 2.53, 2.56, 2.79, 3.0], "W": [2.45, 2.55, 2.67, 2.94]}, "next_atom_beyond_those_A": 3.39, "Voronoi_volume_A3": 13.5}, "nearest_atom_to_that_site_now_A": 1.92, "Ag_to_that_A": 1.92, "over_the_lowest_form_eV": {"r²SCAN": 1.33}}, {"form": "D", "Ag": {"height_A": 1.38, "neighbours_A": {"Si": [2.47, 2.54, 2.54, 2.62, 2.65], "W": [2.72, 2.72, 2.74, 2.81, 2.82]}, "next_atom_beyond_those_A": 3.16, "Voronoi_volume_A3": 14.4, "from_the_nearest_Si_site_A": 0.26, "Bader_charge_e": -0.51}, "emptiest_Si_site_before_it_was_emptied": {"height_A": 0.21, "neighbours_A": {"Si": [2.33, 2.33, 2.53, 2.56, 2.79, 3.0], "W": [2.45, 2.55, 2.67, 2.94]}, "next_atom_beyond_those_A": 3.39, "Voronoi_volume_A3": 13.5}, "nearest_atom_to_that_site_now_A": 1.76, "Ag_to_that_A": 2.09, "host_atoms_well_off_their_sites": 2, "over_the_lowest_form_eV": {"r²SCAN": 1.47}}, {"form": "E", "Ag": {"height_A": 3.01, "neighbours_A": {"Si": [2.51, 2.61, 2.64, 2.65, 2.66, 3.01, 3.1, 3.19, 3.22], "W": [2.73, 2.73, 2.75, 2.81, 2.83]}, "next_atom_beyond_those_A": 4.11, "Voronoi_volume_A3": 14.3, "from_the_nearest_Si_site_A": 0.12, "Bader_charge_e": -0.42}, "emptiest_Si_site_before_it_was_emptied": {"height_A": 0.21, "neighbours_A": {"Si": [2.33, 2.33, 2.53, 2.56, 2.79, 3.0], "W": [2.45, 2.55, 2.67, 2.94]}, "next_atom_beyond_those_A": 3.39, "Voronoi_volume_A3": 13.5}, "nearest_atom_to_that_site_now_A": 1.54, "Ag_to_that_A": 4.42, "host_atoms_well_off_their_sites": 1, "over_the_lowest_form_eV": {"r²SCAN": 1.49}}, {"form": "F", "Ag": {"height_A": 0.04, "neighbours_A": {"Si": [2.42, 2.53, 2.73, 2.88, 3.01, 3.13], "W": [2.53, 2.66, 2.86, 2.97]}, "next_atom_beyond_those_A": 3.45, "Voronoi_volume_A3": 16.5, "from_the_nearest_Si_site_A": 0.33, "Bader_charge_e": -0.41}, "emptiest_Si_site_before_it_was_emptied": {"height_A": 1.59, "neighbours_A": {"Si": [2.33, 2.38, 2.54, 2.66, 2.94], "W": [2.55, 2.56, 2.59, 2.62, 2.71]}, "next_atom_beyond_those_A": 3.19, "Voronoi_volume_A3": 13.1}, "nearest_atom_to_that_site_now_A": 1.95, "Ag_to_that_A": 2.0, "over_the_lowest_form_eV": {"r²SCAN": 1.5}}, {"form": "G", "Ag": {"height_A": 2.97, "neighbours_A": {"Si": [2.49, 2.51, 2.54, 2.69, 2.7], "W": [2.75, 2.75, 2.77, 2.81, 2.82]}, "next_atom_beyond_those_A": 3.15, "Voronoi_volume_A3": 14.5, "from_the_nearest_Si_site_A": 0.17, "Bader_charge_e": -0.44}, "emptiest_Si_site_before_it_was_emptied": {"height_A": 1.71, "neighbours_A": {"Si": [2.39, 2.54, 2.58, 2.62, 2.79, 2.79], "W": [2.53, 2.55, 2.56, 2.76]}, "next_atom_beyond_those_A": 3.08, "Voronoi_volume_A3": 13.4}, "nearest_atom_to_that_site_now_A": 1.62, "Ag_to_that_A": 2.91, "host_atoms_well_off_their_sites": 1, "over_the_lowest_form_eV": {"r²SCAN": 2.08}}, {"form": "H", "Ag": {"height_A": 1.63, "neighbours_A": {"Si": [2.35, 2.49, 2.58, 2.6, 2.73, 2.74], "W": [2.72, 2.73, 2.74, 2.94]}, "next_atom_beyond_those_A": 3.34, "Voronoi_volume_A3": 14.6, "from_the_nearest_Si_site_A": 0.19, "Bader_charge_e": -0.56}, "emptiest_Si_site_before_it_was_emptied": {"height_A": 3.08, "neighbours_A": {"Si": [2.55, 2.63, 2.63, 2.63, 2.63, 3.08, 3.19, 3.2, 3.21], "W": [2.57, 2.61, 2.62, 2.65, 2.65]}, "next_atom_beyond_those_A": 4.09, "Voronoi_volume_A3": 13.4}, "nearest_atom_to_that_site_now_A": 2.25, "Ag_to_that_A": 3.0, "over_the_lowest_form_eV": {"r²SCAN": 2.82}}, {"form": "I", "Ag": {"height_A": 3.03, "neighbours_A": {"Si": [2.51, 2.55, 2.59, 2.64, 2.76, 2.89, 3.16, 3.18, 3.26], "W": [2.73, 2.73, 2.77, 2.78, 2.8]}, "next_atom_beyond_those_A": 4.0, "Voronoi_volume_A3": 14.2, "from_the_nearest_Si_site_A": 0.05, "Bader_charge_e": -0.41}, "emptiest_Si_site_before_it_was_emptied": {"height_A": 3.08, "neighbours_A": {"Si": [2.55, 2.63, 2.63, 2.63, 2.63, 3.08, 3.19, 3.2, 3.21], "W": [2.57, 2.61, 2.62, 2.65, 2.65]}, "next_atom_beyond_those_A": 4.09, "Voronoi_volume_A3": 13.4}, "nearest_atom_to_that_site_now_A": 2.42, "Ag_to_that_A": 4.57, "over_the_lowest_form_eV": {"r²SCAN": 3.22}}], "main_hops": [{"hop": 1, "between_forms": ["F", "C"], "atoms_that_move_A": [["Ag", 1.6]], "Ag_at_the_top": {"height_A": 0.51, "neighbours_A": {"Si": [2.45, 2.66, 2.94, 3.07, 3.08, 3.09], "W": [2.49, 2.61, 2.8]}, "next_atom_beyond_those_A": 3.36, "Voronoi_volume_A3": 17.1, "Bader_charge_e": -0.31}, "top_over_its_two_ends_eV": {"r²SCAN": [0.21, 0.39]}, "top_over_the_lowest_form_eV": {"r²SCAN": 1.71}}, {"hop": 2, "between_forms": ["D", "one that isn't listed"], "atoms_that_move_A": [["Si", 1.69]], "Si_at_the_top": {"height_A": 0.57, "neighbours_A": {"Ag": [2.32], "Si": [2.32, 2.78, 2.78, 2.86], "W": [2.43, 2.44, 2.53]}, "next_atom_beyond_those_A": 3.02, "Voronoi_volume_A3": 14.0, "Bader_charge_e": 0.03}, "top_over_the_lowest_form_eV": {"r²SCAN": 1.88}}, {"hop": 3, "between_forms": ["D", "C"], "atoms_that_move_A": [["Si", 1.45], ["Si", 1.41]], "Si_at_the_top": {"height_A": 0.85, "neighbours_A": {"Si": [2.36, 2.39, 2.41, 2.88], "W": [2.48, 2.59, 2.78, 2.95], "Ag": [2.5]}, "next_atom_beyond_those_A": 3.48, "Voronoi_volume_A3": 14.2, "Bader_charge_e": -0.04}, "top_over_its_two_ends_eV": {"r²SCAN": [0.42, 0.57]}, "top_over_the_lowest_form_eV": {"r²SCAN": 1.9}}, {"hop": 4, "between_forms": ["H", "G"], "atoms_that_move_A": [["Ag", 2.83], ["Si", 1.03]], "Ag_at_the_top": {"height_A": 2.43, "neighbours_A": {"Si": [2.24, 2.27]}, "next_atom_beyond_those_A": 2.57, "Voronoi_volume_A3": 16.5, "Bader_charge_e": -0.7}, "top_over_its_two_ends_eV": {"r²SCAN": [0.6, 1.34]}, "top_over_the_lowest_form_eV": {"r²SCAN": 3.42}}, {"hop": 5, "between_forms": ["one that isn't listed", "I"], "atoms_that_move_A": [["Si", 2.43]], "Si_at_the_top": {"height_A": 3.87, "neighbours_A": {"Si": [2.36, 2.46, 2.54], "W": [2.39, 2.5]}, "next_atom_beyond_those_A": 2.81, "Voronoi_volume_A3": 16.1, "Bader_charge_e": -0.02}, "top_over_the_lowest_form_eV": {"r²SCAN": 3.64}}, {"hop": 6, "between_forms": ["I", "E"], "atoms_that_move_A": [["Si", 2.33], ["Si", 1.57]], "Si_at_the_top": {"height_A": 1.52, "neighbours_A": {"Si": [2.26], "W": [2.37, 2.48, 2.51, 2.52]}, "next_atom_beyond_those_A": 2.92, "Voronoi_volume_A3": 16.0, "Bader_charge_e": 0.03}, "top_over_its_two_ends_eV": {"r²SCAN": [0.45, 2.18]}, "top_over_the_lowest_form_eV": {"r²SCAN": 3.66}}], "lowest_route_along_[1-10]": {"hops_in_a_repeat": 15, "repeat_A": {"[1-10]": 4.54, "[22-1]": 0.0}, "highest_hop": 3, "migration_barrier_eV": {"r²SCAN": 1.9, "PBEsol": 1.68, "RPBE": 1.73}}, "lowest_route_along_[22-1]": {"hops_in_a_repeat": 24, "repeat_A": {"[1-10]": 2.27, "[22-1]": 5.99}, "highest_hop": 6, "migration_barrier_eV": {"r²SCAN": 3.66, "PBEsol": 3.58, "RPBE": 3.39}}}], "result": {"along [1-10]": {"migration_barrier_eV": {"r²SCAN": 1.9, "PBEsol": 1.68, "RPBE": 1.73}}, "along [22-1]": {"migration_barrier_eV": {"r²SCAN": 3.66, "PBEsol": 3.58, "RPBE": 3.39}}, "segregation_energy_eV_negative_if_bound": {"r²SCAN": -3.38, "PBEsol": -3.21, "RPBE": -2.97}, "easiest_top_over_the_lowest_state_in_the_perfect_crystal_eV": {"r²SCAN": -1.48, "PBEsol": -1.54, "RPBE": -1.25}, "with_the_segregation_energy_counted": {"about": "That difference plus the segregation energy is the change in the activation energy of the flux that this defect carries, while it's dilute and in equilibrium with the perfect crystal. A strongly bound one soon fills its sites, and then gains less. Another defect may carry more."}, "log10_rates": {"about": "The common logarithm of (kT/h) exp(−E/kT), per second, with that migration barrier as E. The prefactor is assumed, and entropies and correlation are left out, so it may be off by a few powers of ten. It's for a defect that is already there.", "at_100_C": {"easiest direction": {"r²SCAN": -12.8, "PBEsol": -9.8, "RPBE": -10.5, "spread": 3.0}}, "at_400_C": {"easiest direction": {"r²SCAN": -1.1, "PBEsol": 0.6, "RPBE": 0.2, "spread": 1.7}}}}, "structures": {"of": "Ag in place of Si, with one Si vacancy, at the boundary, relaxed in r²SCAN", "cell_A": [[6.8128, -5.9878, 0.0], [6.8128, 5.9878, 0.0], [0.0, 0.0, 24.0096]], "boundary_at_z_A": 12.0, "symbols": "W W W W W W Si Si Si Si Si Si Si Si Si Si Si Si Si Si Si Si Si Si W W W W W W W W W W W W W W W W W W W W W W W W W W W W W W W W W W W W W W W W W W Si Si Si Si Si Si Si Si Si Si Si Si Si Si Si Si Si Si Si Si Si Si Si Si Si Si Si Si Si Si Si Si Si Si Si Si Si Si Si Si Si Si Si Si Si Si Si Si Si Si Si Si Si Si Si Si Si Si Si Si Si Si Si Si Si Si Si Si Si Si Si Si Si Si Si Si Ag", "lowest_form_A": [[0.14, 4.98, 0.59], [4.12, 0.9, 22.95], [4.68, 4.98, 0.59], [8.66, 0.9, 22.95], [9.22, 4.98, 0.59], [13.2, 0.9, 22.95], [0.85, 2.56, 0.21], [2.73, 1.5, 1.09], [2.54, 4.21, 1.71], [1.9, 0.11, 22.13], [-0.33, 3.46, 22.42], [2.28, 4.47, 23.36], [5.39, 2.56, 0.21], [7.27, 1.5, 1.09], [7.08, 4.21, 1.71], [6.44, 0.11, 22.13], [4.22, 3.46, 22.42], [6.82, 4.47, 23.36], [9.93, 2.56, 0.21], [11.82, 1.5, 1.09], [11.62, 4.21, 1.71], [10.98, 0.11, 22.13], [8.76, 3.46, 22.42], [11.36, 4.47, 23.36], [0.37, 0.76, 2.12], [2.56, 2.48, 3.58], [0.29, 4.21, 5.06], [-2.0, 5.94, 6.54], [2.52, 1.68, 8.04], [0.23, 3.38, 9.47], [-2.03, 5.2, 10.94], [2.27, 0.94, 12.58], [2.01, 5.26, 14.15], [-0.25, 3.45, 15.62], [2.0, 1.75, 17.07], [4.25, 0.05, 18.54], [-0.31, 4.34, 20.03], [1.98, 2.63, 21.5], [4.91, 0.76, 2.12], [7.11, 2.48, 3.58], [4.83, 4.21, 5.07], [2.54, 5.94, 6.54], [7.07, 1.67, 8.05], [4.77, 3.4, 9.52], [2.57, 5.11, 11.0], [6.81, 0.86, 12.55], [6.55, 5.23, 14.1], [4.3, 3.44, 15.58], [6.54, 1.76, 17.04], [8.79, 0.05, 18.54], [4.23, 4.34, 20.03], [6.52, 2.63, 21.5], [9.45, 0.76, 2.12], [11.65, 2.48, 3.58], [9.37, 4.21, 5.07], [7.08, 5.94, 6.55], [11.61, 1.67, 8.02], [9.31, 3.38, 9.51], [7.06, 5.18, 11.0], [11.33, 0.94, 12.52], [11.04, 5.15, 14.1], [8.84, 3.47, 15.58], [11.08, 1.76, 17.05], [13.33, 0.05, 18.54], [8.77, 4.34, 20.03], [11.06, 2.63, 21.5], [0.27, 3.32, 2.6], [0.32, 5.91, 3.08], [2.57, 5.07, 4.11], [0.29, 1.63, 4.56], [2.55, 0.79, 5.58], [2.55, 3.36, 6.05], [0.26, 2.52, 7.06], [0.26, 5.11, 7.54], [2.52, 4.24, 8.54], [0.26, 0.8, 9.0], [0.24, 5.91, 10.07], [2.41, 2.59, 10.52], [0.14, 1.68, 11.38], [1.95, 2.61, 14.7], [-0.16, 1.73, 13.71], [2.04, 0.02, 15.07], [-0.28, 0.88, 16.1], [2.02, 4.35, 16.55], [-0.28, 5.2, 17.56], [-0.28, 2.63, 18.04], [1.97, 3.47, 19.06], [1.97, 0.89, 19.55], [-0.3, 1.75, 20.52], [1.93, 5.21, 20.98], [4.82, 3.32, 2.6], [4.86, 5.9, 3.08], [7.11, 5.07, 4.11], [4.83, 1.63, 4.56], [7.09, 0.8, 5.58], [7.09, 3.36, 6.06], [4.81, 2.52, 7.07], [4.81, 5.1, 7.54], [7.06, 4.24, 8.58], [4.79, 0.83, 8.99], [4.76, 5.95, 10.03], [7.0, 2.63, 10.61], [4.7, 1.69, 11.36], [4.97, 4.41, 12.09], [3.0, 3.39, 12.81], [4.55, 1.62, 13.71], [6.6, 2.68, 14.49], [6.55, -0.02, 15.03], [4.28, 0.88, 16.1], [6.54, 4.32, 16.52], [4.27, 5.19, 17.54], [4.26, 2.63, 18.02], [6.51, 3.47, 19.05], [6.51, 0.9, 19.53], [4.24, 1.75, 20.51], [6.47, 5.21, 20.98], [9.36, 3.32, 2.6], [9.4, 5.9, 3.08], [11.65, 5.07, 4.11], [9.37, 1.64, 4.56], [11.63, 0.78, 5.57], [11.63, 3.37, 6.05], [9.35, 2.53, 7.08], [9.34, 5.1, 7.56], [11.58, 4.27, 8.54], [9.32, 0.81, 9.0], [9.33, 5.93, 10.1], [11.64, 2.56, 10.41], [9.07, 1.58, 11.38], [10.6, 3.38, 12.3], [8.64, 4.42, 13.02], [8.9, 1.74, 13.73], [11.2, 2.63, 14.58], [11.09, 0.0, 15.01], [8.82, 0.9, 16.1], [11.09, 4.32, 16.55], [8.8, 5.19, 17.56], [8.79, 2.62, 18.03], [11.05, 3.47, 19.06], [11.06, 0.9, 19.54], [8.78, 1.75, 20.52], [11.02, 5.21, 20.98], [-0.0, 4.14, 12.55]], "top_of_the_easiest_route_A": [[0.14, 4.98, 0.59], [4.12, 0.9, 22.95], [4.68, 4.98, 0.59], [8.66, 0.9, 22.95], [9.22, 4.98, 0.59], [13.2, 0.9, 22.95], [0.85, 2.56, 0.21], [2.73, 1.5, 1.09], [2.54, 4.21, 1.71], [1.9, 0.11, 22.13], [-0.33, 3.46, 22.42], [2.28, 4.47, 23.36], [5.39, 2.56, 0.21], [7.27, 1.5, 1.09], [7.08, 4.21, 1.71], [6.44, 0.11, 22.13], [4.22, 3.46, 22.42], [6.82, 4.47, 23.36], [9.93, 2.56, 0.21], [11.82, 1.5, 1.09], [11.62, 4.21, 1.71], [10.98, 0.11, 22.13], [8.76, 3.46, 22.42], [11.36, 4.47, 23.36], [0.38, 0.75, 2.1], [2.58, 2.48, 3.56], [0.31, 4.2, 5.04], [-1.97, 5.93, 6.52], [2.57, 1.62, 7.97], [0.16, 3.36, 9.38], [-1.84, 5.07, 10.97], [2.14, 0.92, 12.76], [1.96, 5.22, 14.13], [-0.28, 3.5, 15.56], [1.96, 1.77, 17.1], [4.23, 0.05, 18.54], [-0.33, 4.34, 20.03], [1.97, 2.63, 21.5], [4.92, 0.75, 2.11], [7.12, 2.48, 3.57], [4.85, 4.2, 5.06], [2.57, 5.92, 6.55], [7.1, 1.66, 8.03], [4.87, 3.4, 9.48], [2.54, 5.27, 11.08], [6.76, 0.96, 12.56], [6.54, 5.26, 14.13], [4.27, 3.45, 15.6], [6.52, 1.78, 17.05], [8.78, 0.06, 18.54], [4.22, 4.34, 20.04], [6.52, 2.63, 21.5], [9.46, 0.76, 2.11], [11.66, 2.48, 3.56], [9.39, 4.2, 5.06], [7.1, 5.92, 6.54], [11.63, 1.65, 8.02], [9.34, 3.38, 9.51], [7.13, 5.17, 11.04], [11.27, 0.91, 12.56], [11.03, 5.16, 14.12], [8.81, 3.47, 15.58], [11.06, 1.77, 17.06], [13.32, 0.06, 18.54], [8.76, 4.34, 20.04], [11.06, 2.63, 21.5], [0.28, 3.31, 2.6], [0.33, 5.9, 3.08], [2.58, 5.06, 4.11], [0.3, 1.62, 4.55], [2.57, 0.79, 5.57], [2.57, 3.36, 6.06], [0.29, 2.51, 7.03], [0.29, 5.08, 7.52], [2.52, 4.21, 8.63], [0.32, 0.81, 9.0], [0.32, 5.88, 10.02], [0.12, 1.69, 11.35], [-0.24, 4.46, 12.98], [-0.18, 1.78, 13.65], [1.95, 2.6, 14.69], [1.99, 0.04, 15.12], [-0.3, 0.91, 16.1], [1.99, 4.35, 16.56], [-0.3, 5.2, 17.56], [-0.31, 2.63, 18.05], [1.96, 3.48, 19.07], [1.96, 0.9, 19.56], [-0.32, 1.75, 20.52], [1.92, 5.21, 20.98], [4.82, 3.31, 2.6], [4.87, 5.9, 3.08], [7.13, 5.06, 4.11], [4.84, 1.63, 4.55], [7.11, 0.78, 5.58], [7.11, 3.36, 6.06], [4.83, 2.52, 7.06], [4.83, 5.08, 7.56], [7.09, 4.25, 8.56], [4.82, 0.8, 8.97], [4.77, 5.91, 10.09], [7.02, 2.62, 10.53], [4.63, 1.55, 11.28], [5.43, 3.88, 12.23], [3.19, 3.49, 12.85], [4.46, 1.64, 13.72], [6.56, 2.7, 14.51], [6.53, 0.06, 15.06], [4.25, 0.9, 16.12], [6.52, 4.34, 16.54], [4.25, 5.2, 17.55], [4.24, 2.64, 18.03], [6.5, 3.48, 19.06], [6.5, 0.91, 19.54], [4.23, 1.75, 20.52], [6.46, 5.21, 20.98], [9.36, 3.31, 2.6], [9.41, 5.9, 3.08], [11.67, 5.06, 4.1], [9.39, 1.62, 4.56], [11.65, 0.77, 5.57], [11.65, 3.35, 6.04], [9.38, 2.52, 7.08], [9.36, 5.09, 7.55], [11.61, 4.24, 8.5], [9.37, 0.8, 9.01], [9.41, 5.91, 10.16], [11.67, 2.5, 10.4], [9.05, 1.68, 11.38], [10.64, 3.35, 12.31], [8.68, 4.44, 13.07], [8.88, 1.71, 13.74], [11.14, 2.6, 14.61], [11.08, 0.01, 15.01], [8.8, 0.9, 16.11], [11.06, 4.33, 16.56], [8.78, 5.2, 17.58], [8.78, 2.63, 18.04], [11.04, 3.47, 19.06], [11.04, 0.9, 19.54], [8.77, 1.75, 20.52], [11.01, 5.21, 20.98], [2.44, 2.58, 10.65]]}, "run_times": ["search for forms and paths on the learned potential PET-MAD (143 atoms): 4,056 s on 16 vCPUs (AMD EPYC).", "r²SCAN relaxations of forms, paths and saddles in the DFT code, 14 runs (143 atoms): 19 to 179 s each on one H100.", "force constants on the learned potential PET-MAD, from which DFT's optimiser starts, 11 runs (143 atoms): 39 to 371 s each on 8 vCPUs (AMD EPYC, Intel Xeon).", "search for forms and paths on the learned potential PET-MAD, 12 runs (80 to 143 atoms): 2 to 436 s each on 8 vCPUs (AMD EPYC, Intel Xeon).", "r²SCAN single point, with a search for lower electronic states, in the DFT code, 18 runs (143 to 432 atoms): 24 to 89 s each on one H100.", "PBEsol stresses of the perfect crystal, for its lattice, in the DFT code (3 atoms): 22 s on 16 vCPUs (AMD EPYC).", "PBEsol single point, with a search for lower electronic states, in the DFT code, 7 runs (143 to 432 atoms): 17 to 29 s each on one H100.", "RPBE stresses of the perfect crystal, for its lattice, in the DFT code (3 atoms): 25 s on 16 vCPUs (AMD EPYC).", "RPBE single point, with a search for lower electronic states, in the DFT code, 8 runs (143 to 432 atoms): 17 to 31 s each on one H100.", "PBEsol single point, with a search for lower electronic states, in the DFT code (144 atoms): 18 s on one H200.", "r²SCAN relaxations of forms, paths and saddles in the DFT code, 3 runs (80 atoms): 227 to 490 s each on 8 vCPUs (AMD EPYC 9755).", "r²SCAN single point, with a search for lower electronic states, in the DFT code, 6 runs (80 to 81 atoms): 241 to 395 s each on 8 vCPUs (AMD EPYC, AMD EPYC 9755).", "PBEsol single point, with a search for lower electronic states, in the DFT code, 4 runs (80 to 81 atoms): 87 to 137 s each on 8 vCPUs (AMD EPYC, AMD EPYC 9755).", "RPBE single point, with a search for lower electronic states, in the DFT code, 4 runs (80 to 81 atoms): 119 to 137 s each on 8 vCPUs (AMD EPYC, AMD EPYC 9755).", "r²SCAN relaxation (80 atoms): 53 s on 8 vCPUs (AMD EPYC 9755).", "r²SCAN relaxation (431 atoms): 16 s on one H100."]}